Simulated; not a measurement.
{"formula": "CrRhP", "space_group": "Pnma", "property": "relaxed structure and formation energy", "method": {"name": "r²SCAN", "program": "dft", "known_error": "On magnetic metals in our tests, it missed measured formation enthalpies by 0.08 eV per atom and volumes by 2% on average. Its competing phases and elements may have used any of our builds. Put on one zero, their energies agreed within 0.13 meV per atom in nine of ten, but about one magnetic run in fifty ended in another state."}, "notes": ["A learned potential took the relaxation's first steps, and DFT finished it. No distortion of lower symmetry was looked for, except any that an order of spins or orbitals brings, so the crystal may be unstable against one.", "The hull is built from a list of measured and predicted phases of these elements, in the same method. Most of those were relaxed by a learned potential and then loosely by DFT, which in a few left the potential's cell as it was.", "In our tests the cohesive energies of 22 transition metals missed by 0.4 eV per atom on average, and a compound carries its elements' errors in proportion.", "Our list of phases has no other structure of this formula, so none was compared.", "r²SCAN puts the magnetic metals Cr, Fe and Co too low in energy beside many of their compounds, so one that has been made can seem unstable, most of all where that element is among its competing phases. In our tests, the formation energies of CoSb, Co₂P, Zr₂Co, HfCo₂, FeGe, FeSi and Cr₃Si lay about 0.1 to 0.2 eV per atom above measured ones, but those of Pt's alloys with Cr or Fe (CrPt₃, FePt, FePt₃ and Fe₃Pt) lay about as far below.", "r²SCAN can give a metal moments that are too large, or that the real one lacks, and can choose the wrong order.", "r²SCAN's large moments on Cr made several metals' volumes over 5% too large in our tests."], "caution": "Some of these results are doubtful; see the notes after them.", "structure": {"cell": {"a": 6.184, "b": 3.674, "c": 7.107}, "sites": [["Cr", "4c", 0.0239, 0.25, 0.1612], ["Rh", "4c", 0.1516, 0.25, 0.5701], ["P", "4c", 0.2687, 0.25, 0.8747]], "relaxed_in": "r²SCAN", "before_relaxation": {"source": "a calculated one from the Open Quantum Materials Database", "space_group": "Pnma", "cell": {"a": 5.976, "b": 3.734, "c": 7.133}, "sites": [["Cr", "4c", 0.0323, 0.25, 0.1735], ["Rh", "4c", 0.1515, 0.25, 0.5681], ["P", "4c", 0.2493, 0.25, 0.8812]]}}, "values": {"formation_energy_eV_per_atom": -0.688, "energy_above_hull_meV_per_atom": 0, "cohesive_energy_eV_per_atom": 4.79, "band_gap_eV": 0.0, "states_at_fermi_level_per_eV_per_atom": 0.13, "unenhanced_sommerfeld_coefficient_mJ_per_K2_per_mol_of_atoms": 0.31, "density_g_per_cm3": 7.65, "volume_Å3_per_atom": 13.46, "magnetic_order": "antiferromagnetic", "kind_of_order_is_decided_in_this_method": true, "net_moment_μB_per_formula_unit": 0.0, "dimensions_of_bonding": 3, "is_polar": false, "nearest_neighbours_Å": {"Rh–P": 2.28, "Cr–P": 2.54}, "neighbours": {"Cr": "5 P (1 at 2.54, 2 at 2.59 and 2 at 2.71 Å), 6 Rh at 2.80 to 3.01 Å and 2 Cr at 2.95 Å", "Rh": "4 P (1 at 2.28, 2 at 2.36 and 1 at 2.40 Å), 6 Cr at 2.80 to 3.01 Å and 2 Rh at 2.81 Å [RhP₄ tetrahedron, angles 99 to 120°]", "P": "4 Rh (1 at 2.28, 2 at 2.36 and 1 at 2.40 Å) and 5 Cr (1 at 2.54, 2 at 2.59 and 2 at 2.71 Å)"}, "lowest_mixture_of_other_formulas": [{"formula": "Cr2P", "space_group": "P-62m", "share_of_atoms": 0.5, "formation_energy_eV_per_atom": -0.406, "structure_is_from": "the Materials Project"}, {"formula": "Rh2P", "space_group": "Fm-3m", "share_of_atoms": 0.5, "formation_energy_eV_per_atom": -0.844, "structure_is_from": "the Materials Project"}], "energy_above_that_mixture_meV_per_atom": -63}, "notes_on_the_results": {"notes": ["The states at the Fermi level are averaged over about 0.1 eV. Its bands overlap so little that this average may be what gives it most of them, so they and the Sommerfeld coefficient are only rough.", "Through its 5 P, Cr shares edges with 6 Cr and 6 Rh, and corners with 8 Cr (Cr–P–Cr 137 to 139°) and 8 Rh. Through its 4 P, Rh shares edges with 6 Cr and 2 Rh, and corners with 8 Cr and 8 Rh (Rh–P–Rh 103 to 129°).", "The formation energy is relative to antiferromagnetic bcc Cr, fcc Rh and black P (measured enthalpies usually start from red P or else from white P, which lies higher).", "In its magnetic order, a distortion shifts atoms by up to 0.03 Å, which is averaged out in the structure that is given.", "It has no gap, as the valence and conduction bands overlap, by at least 0.16 eV.", "Its bands, in r²SCAN, touch or overlap only slightly, and that functional can close a real gap."]}, "run_times": {"relaxation_and_ground_state": ["The learned potential PET-OMat, first guess at the structure, which DFT may not use (12 atoms): 8 s on 4 vCPUs (Intel Xeon).", "r²SCAN single point (12 atoms, 60 k-points, spin-polarised): 9 s on 4 vCPUs (AMD EPYC).", "r²SCAN single point, 20 runs (spin-polarised): from 8 s (12 atoms, 280 k-points, light settings) to 35 s (24 atoms, 160 k-points, light settings) on 16 vCPUs (AMD EPYC), summing to 5.9 min.", "r²SCAN relaxation, 3 runs (spin-polarised, 7 steps): from 11 s (12 atoms, 240 k-points) to 39 s (24 atoms, 126 k-points) on 16 vCPUs (AMD EPYC), summing to 79 s.", "r²SCAN single point with band energies, 3 runs (24 atoms, 294 k-points, spin-polarised): from 37 s (bands at 23 k-points) to 72 s (bands at 211 k-points) on 16 vCPUs (AMD EPYC), summing to 2.5 min.", "Together these used 2.6 vCPU-hours."]}}